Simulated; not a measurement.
{"formula": "InVTe2O8", "space_group": "P2_1/c", "property": "Bader charges", "method": {"name": "r²SCAN+rVV10, with Bader's analysis of the density", "program": "our DFT code", "known_error": "In our tests on over 100 crystals, our DFT code's and VASP's mean charges of an element differed by 0.01 e in the median, and by about 0.3 e at most, in perchlorates, where our DFT code's match a calculation with all the electrons."}, "notes": ["Sites are numbered by element in the order of the structure's list, and are given only where an element's atoms differ by 0.05 e or more.", "A Bader charge is not an oxidation state: in a salt it's usually smaller, and in an alloy it also counts how the atoms share the space.", "Our own script averages the atoms' charges, and gives any maximum of the density on a bond between two like atoms of a non-metal or metalloid to those atoms.", "The values leave out spin–orbit coupling.", "The remaining notes are on the crystal's structure and ground state.", "In our tests on thirteen oxides of pentavalent V, the gap in r²SCAN was from 13% narrower than the measured one to 30% wider, and more often wider."], "values": {"mean_charges_e": {"In": 2.05, "V": 2.27, "Te": 2.47, "O": -1.16}, "charges_of_unlike_sites_e": {"O1": -1.24, "O2": -1.06, "O3": -1.26, "O4": -1.17, "O5": -1.24, "O6": -1.15, "O7": -1.23, "O8": -0.9}, "mean_basin_volumes_Å3": {"In": 11.4, "V": 7.4, "Te": 17.0, "O": 14.2}}, "structure": {"cell": {"a": 7.831, "b": 5.122, "c": 17.894, "beta": 112.01}, "sites": [["In", "4e", 0.0231, 0.2216, 0.1748], ["V", "4e", 0.2879, 0.2029, 0.4265], ["Te", "4e", 0.2049, 0.6505, 0.0669], ["Te", "4e", 0.3525, 0.7359, 0.2796], ["O", "4e", 0.0323, 0.1096, 0.5678], ["O", "4e", 0.0985, 0.1075, 0.904], ["O", "4e", 0.1173, 0.5639, 0.2516], ["O", "4e", 0.2426, 0.5687, 0.8597], ["O", "4e", 0.274, 0.0302, 0.2143], ["O", "4e", 0.3443, 0.0845, 0.5284], ["O", "4e", 0.3592, 0.5587, 0.176], ["O", "4e", 0.4524, 0.1257, 0.9169]], "relaxed_in": "r²SCAN+rVV10", "starting_structure": "a measured one from the Crystallography Open Database"}, "ground_state": {"method": "r²SCAN+rVV10", "program": "our DFT code", "energy_above_hull_meV_per_atom": 0, "magnetic_order": "none"}, "run_times": {"this_property": ["Our DFT code, r²SCAN+rVV10 single point with Bader charges (48 atoms, 60 k-points): 61 s on 16 vCPUs (AMD EPYC)."]}}